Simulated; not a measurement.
{"formula": "Sc4PdPtCu2", "space_group": "R-3m", "property": "relaxed structure and formation energy", "method": {"name": "r²SCAN", "program": "dft", "known_error": "On alloys and other crystals with few anions or none in our tests, it missed measured formation enthalpies by 0.05 eV per atom and volumes by 1.5% on average. Its competing phases and elements may have used any of our builds. Put on one zero, their energies agreed within 0.13 meV per atom in nine of ten, but about one magnetic run in fifty ended in another state."}, "notes": ["A learned potential took the relaxation's first steps, and DFT finished it. No distortion of lower symmetry was looked for, except any that an order of spins or orbitals brings, so the crystal may be unstable against one.", "The values with spin–orbit coupling rest on a further run, with no atom moved. All the others leave it out.", "The hull is built from a list of measured and predicted phases of these elements, in the same method. Most of those were relaxed by a learned potential and then loosely by DFT, which in a few left the potential's cell as it was.", "In our tests the cohesive energies of 22 transition metals missed by 0.4 eV per atom on average, and a compound carries its elements' errors in proportion.", "The states at the Fermi level are averaged over about 0.1 eV.", "A label such as Sc1 counts that element's sites, in the structure's order.", "The formation energy is relative to hcp Sc (ferromagnetic in r²SCAN, unlike the real metal; the moments lower that metal by about 40 meV per Sc atom), fcc Pd (ferromagnetic in r²SCAN, unlike the real metal; the moments lower that metal by about 10 meV per Pd atom), fcc Pt and fcc Cu.", "Our list of phases has no other structure of this formula, so none was compared."], "values": {"formation_energy_eV_per_atom": -0.714, "energy_above_hull_meV_per_atom": 3, "cohesive_energy_eV_per_atom": 4.92, "band_gap_eV": 0.0, "states_at_fermi_level_per_eV_per_atom": 0.67, "unenhanced_sommerfeld_coefficient_mJ_per_K2_per_mol_of_atoms": 1.58, "density_g_per_cm3": 7.27, "volume_Å3_per_atom": 17.37, "magnetic_order": "none", "formation_energy_with_spin_orbit_eV_per_atom": -0.712, "band_gap_with_spin_orbit_eV": 0.0, "states_at_fermi_level_with_spin_orbit_per_eV_per_atom": 0.62, "dimensions_of_bonding": 3, "is_polar": false, "nearest_neighbours_Å": {"Sc–Cu": 2.81, "Sc–Pt": 2.81, "Sc–Pd": 2.83}, "neighbours": {"Sc1": "3 Pt at 2.82 Å, 4 Cu (1 at 2.83 and 3 at 2.84 Å), 1 Pd at 2.84 Å and 6 Sc (3 at 3.25 and 3 at 3.26 Å)", "Sc2": "1 Pt at 2.81 Å, 4 Cu (3 at 2.81 and 1 at 2.82 Å), 3 Pd at 2.83 Å and 6 Sc (3 at 3.26 and 3 at 3.28 Å)", "Pd": "8 Sc (6 at 2.83 and 2 at 2.84 Å) and 6 Cu at 3.25 Å", "Pt": "8 Sc (2 at 2.81 and 6 at 2.82 Å) and 6 Cu at 3.27 Å", "Cu": "8 Sc at 2.81 to 2.84 Å, 3 Pd at 3.25 Å and 3 Pt at 3.27 Å"}, "lowest_mixture_of_other_formulas": [{"formula": "Sc3PtCu2", "space_group": "P-3m1", "share_of_atoms": 0.75, "formation_energy_eV_per_atom": -0.653, "structure_is_from": "Alexandria"}, {"formula": "ScPd", "space_group": "Pm-3m", "share_of_atoms": 0.25, "formation_energy_eV_per_atom": -0.908, "structure_is_from": "the Materials Project"}], "energy_above_that_mixture_meV_per_atom": 3}, "structure": {"cell": {"a": 4.613, "c": 22.613}, "sites": [["Sc", "6c", 0, 0, 0.1256], ["Sc", "6c", 0, 0, 0.3757], ["Pd", "3a", 0, 0, 0], ["Pt", "3b", 0, 0, 0.5], ["Cu", "6c", 0, 0, 0.2509]], "relaxed_in": "r²SCAN", "before_relaxation": {"source": "a calculated one from the Alexandria database", "space_group": "R-3m", "cell": {"a": 4.644, "c": 22.783}, "sites": [["Sc", "6c", 0, 0, 0.1257], ["Sc", "6c", 0, 0, 0.3758], ["Pd", "3a", 0, 0, 0], ["Pt", "3b", 0, 0, 0.5], ["Cu", "6c", 0, 0, 0.2508]]}}, "notes_on_the_results": {"notes": ["The relaxed crystal is itself among the listed phases, one from Alexandria.", "No lower state came from starting with parallel spins."]}, "run_times": {"relaxation_and_ground_state": ["The learned potential PET-MAD, first guess at the structure, which DFT may not use (8 atoms): 10 s on 4 vCPUs (AMD EPYC).", "r²SCAN single point, 5 runs (8 atoms): from 7 s (256 k-points, light settings) to 21 s (864 k-points) on 4 vCPUs (AMD EPYC), summing to 65 s.", "r²SCAN relaxation (8 atoms, 256 k-points, 5 steps): 15 s on 4 vCPUs (AMD EPYC).", "r²SCAN single point with band energies (8 atoms, 392 k-points, bands at 154 k-points): 22 s on 4 vCPUs (AMD EPYC).", "r²SCAN single point with density of states (8 atoms, 196 k-points, 1,568-point k-mesh for the density of states): 15 s on 4 vCPUs (AMD EPYC).", "r²SCAN+SOC single point with density of states (8 atoms, 196 k-points, 1,568-point k-mesh for the density of states): 22 s on 16 vCPUs (AMD EPYC).", "Together these used 14 vCPU-minutes."]}}